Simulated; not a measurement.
{"formula": "ThV2O7·2H2O", "space_group": "P-1", "property": "spin–orbit splittings at the band edges", "method": {"name": "r²SCAN with spin–orbit coupling", "program": "dft", "known_error": "In our tests on 11 semiconductors with no atom heavier than tellurium, r²SCAN's split-off energies were typically 5% under the measured ones (in Carrier and Wei, arXiv:cond-mat/0403409), while its gaps are usually too narrow, and its spin splittings have had only one test against measurement (Sakano et al., arXiv:1205.3005)."}, "notes": ["The bands, and so the gap, were made self-consistent with spin–orbit coupling, with no atom moved.", "The crystal has an inversion, which with time reversal keeps every level twofold, so no band's spins are split.", "Coordinates of k are in the reciprocal axes of the conventional cell.", "The remaining notes are on the crystal's structure and ground state.", "In our tests on thirteen oxides of pentavalent V, the gap in r²SCAN was from 13% narrower than the measured one to 30% wider, and more often wider."], "values": {"r²SCAN_gap_without_the_coupling_eV": 3.56, "r²SCAN_gap_with_the_coupling_eV": 3.55, "valence_top_at": "near k = (0.29, 0.17, 0.46)", "conduction_bottom_at": "zone-boundary point k = (0.5, 0, 0.5)", "valence_spin_splitting_meV": 0, "valence_spin_splitting_coefficient_α_eV_Å": 0, "conduction_spin_splitting_meV": 0, "conduction_spin_splitting_coefficient_α_eV_Å": 0}, "structure": {"cell": {"a": 7.037, "b": 7.413, "c": 7.7, "alpha": 77.89, "beta": 74.78, "gamma": 85.45}, "sites": [["Th", "2i", 0.1451, 0.2551, 0.4153], ["V", "2i", 0.2277, 0.7926, 0.2071], ["V", "2i", 0.2925, 0.8371, 0.756], ["O", "2i", 0.1107, 0.5964, 0.3394], ["O", "2i", 0.1206, 0.9524, 0.3399], ["O", "2i", 0.1561, 0.702, 0.6846], ["O", "2i", 0.1681, 0.8438, 0.9912], ["O", "2i", 0.2013, 0.3169, 0.0656], ["O", "2i", 0.2936, 0.0445, 0.6225], ["O", "2i", 0.3135, 0.3964, 0.5915], ["O", "2i", 0.4664, 0.7733, 0.1785], ["O", "2i", 0.4773, 0.2515, 0.2587], ["H", "2i", 0.0972, 0.2866, 0.0164], ["H", "2i", 0.2694, 0.5141, 0.6314], ["H", "2i", 0.327, 0.284, 0.9854], ["H", "2i", 0.401, 0.3294, 0.6648]], "relaxed_in": "r²SCAN", "starting_structure": "a measured one from the Crystallography Open Database"}, "ground_state": {"method": "r²SCAN", "program": "dft", "energy_above_hull_meV_per_atom": 0, "magnetic_order": "none"}, "notes_on_the_results": {"notes": ["Without the coupling, neither edge is a threefold level that lies clear of the other bands, so no split-off energy is given."]}, "run_times": {"this_property": ["r²SCAN+SOC single point with band energies (32 atoms, 36 k-points, with a search for the band edges over many further k-points): 32 s on 16 vCPUs (AMD EPYC)."]}}